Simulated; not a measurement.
{"formula": "Pd3InO6", "space_group": "Cmmm", "property": "orbital make-up of the electronic states", "method": {"name": "r²SCAN, with Löwdin's projections of the states", "program": "our DFT code", "known_error": "In our tests on 61 crystals, our DFT code and VASP agreed within 0.05 eV on a centre and 1 point on a share nine times in ten, but another choice of orbitals often changes a share by 10 to 60% of itself, and typically moves a centre by 0.1 eV, or by 0.3 for an early metal's d and 0.7 for a metal's p."}, "notes": ["Our DFT code projects the states on free atoms' orbitals, made orthogonal by Löwdin's method, and our own script averages over energy, so counts and shares are approximate.", "A shell's centre is the mean energy of the middle 80% of its filled states, over all its element's atoms, and its marks are the means around their 10% and 90% points. Its count includes its share of the bonds, so a formally empty shell has one too.", "What a shell has below the lowest energy that is counted, as in the 2s bands of N, O and F, is left out, so its count can be short.", "Energies are from the Fermi level, and states are counted down to −12 eV, or −17 for In 5s. A shell may have gaps between its marks, so its centre is a mean and needn't be a level. Weight in a distant band can pull a mark far out, and the centre too.", "Densities of states are of both spins, and are converged to about 5%, except beside narrow peaks and in dips. Those at the Fermi level are averaged over about 0.1 eV, so beside a steep edge they take in its tail.", "The rest of the states lies in shells that aren't named, such as most elements' outer s, or in no orbital, as between the atoms. Most metals' empty p shells aren't projected on, so their neighbours' counts and shares take in part of that weight.", "These states are calculated without spin–orbit coupling, which would split In 5p.", "The remaining notes are on the crystal's structure and ground state.", "Without a U, r²SCAN can turn an insulating oxide or halide with moments into a metal.", "r²SCAN can give a metal moments that are too large, or that the real one lacks, and can choose the wrong order."], "values": {"filled_shells": {"Pd 4d": {"electrons_per_atom": 8.2, "centre_eV": -3.91, "lower_mark_eV": -7.3, "upper_mark_eV": -1.7}, "In 5s": {"electrons_per_atom": 0.6, "centre_eV": -6.1, "lower_mark_eV": -8.1, "upper_mark_eV": -2.4}, "In 5p": {"electrons_per_atom": 0.7, "centre_eV": -5.15, "lower_mark_eV": -7.7, "upper_mark_eV": -1.9}, "O 2p": {"electrons_per_atom": 4.8, "centre_eV": -4.91, "lower_mark_eV": -7.5, "upper_mark_eV": -2.1}}, "states_at_the_fermi_level_per_eV_per_atom": 0.18, "mean_states_per_eV_per_atom_in_ranges_from_the_fermi_level": {"−1.5 to 0 eV": 0.18, "−0.3 to 0 eV": 0.17, "0 to 0.3 eV": 0.43, "0 to 1.5 eV": 0.43}, "shares_at_the_fermi_level_percent": {"Pd 4d": 50, "O 2p": 36, "In 5p": 3, "the rest": 10}, "states_at_the_fermi_level_per_eV_per_atom_of_its_element": {"Pd 4d": 0.31, "In 5s": 0.002, "In 5p": 0.05, "O 2p": 0.11}}, "structure": {"cell": {"a": 7.031, "b": 9.973, "c": 3.31}, "sites": [["Pd", "2a", 0, 0, 0], ["Pd", "4f", 0.25, 0.25, 0.5], ["In", "2b", 0.5, 0, 0], ["O", "4j", 0, 0.3499, 0.5], ["O", "8p", 0.2108, 0.1281, 0]], "relaxed_in": "r²SCAN", "starting_structure": "a calculated one from the Alexandria database"}, "ground_state": {"method": "r²SCAN", "program": "our DFT code", "energy_above_hull_meV_per_atom": 20, "magnetic_order": "antiferromagnetic"}, "notes_on_the_results": {"notes": ["Within 1.5 eV of the Fermi level the density of states, per eV and atom and averaged over about 0.1 eV, is highest (0.64) at the lower end of that range. Unaveraged, it is under 0.002, as in a gap or a very light band, from about −0.73 to −0.48 eV."]}, "run_times": {"this_property": ["Our DFT code, r²SCAN single point with density of states (10 atoms, 396 k-points, 2,880-point k-mesh for the density of states, spin-polarised): 70 s on 16 vCPUs (AMD EPYC)."]}}